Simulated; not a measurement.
{"formula": "CoRh2Pt5", "space_group": "Fmmm", "property": "orbital make-up of the electronic states", "method": {"name": "r²SCAN, with Löwdin's projections of the states", "program": "our DFT code", "known_error": "In our tests on 61 crystals, our DFT code and VASP agreed within 0.05 eV on a centre and 1 point on a share nine times in ten, but another choice of orbitals often changes a share by 10 to 60% of itself, and typically moves a centre by 0.1 eV, or by 0.3 for an early metal's d and 0.7 for a metal's p."}, "notes": ["Our DFT code projects the states on free atoms' orbitals, made orthogonal by Löwdin's method, and our own script averages over energy, so counts and shares are approximate.", "A shell's centre is the mean energy of the middle 80% of its filled states, over all its element's atoms, and its marks are the means around their 10% and 90% points. Its count includes its share of the bonds, so a formally empty shell has one too.", "Energies are from the Fermi level, and states are counted down to −12 eV. A shell may have gaps between its marks, so its centre is a mean and needn't be a level. Weight in a distant band can pull a mark far out, and the centre too.", "Densities of states are of both spins, and are converged to about 5%, except beside narrow peaks and in dips. Those at the Fermi level are averaged over about 0.1 eV, so beside a steep edge they take in its tail.", "The rest of the states lies in shells that aren't named, such as most elements' outer s, or in no orbital, as between the atoms. Most metals' empty p shells aren't projected on, so their neighbours' counts and shares take in part of that weight.", "These states are calculated without spin–orbit coupling, which would split Pt 5d.", "The remaining notes are on the crystal's structure and ground state.", "r²SCAN puts the magnetic metals Cr, Fe and Co too low in energy beside many of their compounds, so one that has been made can seem unstable, most of all where that element is among its competing phases.", "The magnetic orders were compared without spin–orbit coupling, which is strong on Rh, and can change which is lowest.", "r²SCAN can give a metal moments that are too large, or that the real one lacks, and can choose the wrong order."], "structure": {"cell": {"a": 5.466, "b": 7.799, "c": 10.958}, "sites": [["Co", "4a", 0, 0, 0], ["Rh", "8i", 0, 0, 0.2504], ["Pt", "4b", 0, 0, 0.5], ["Pt", "16j", 0.25, 0.25, 0.125]], "relaxed_in": "r²SCAN", "starting_structure": "a calculated one from the Alexandria database"}, "values": {"filled_shells": {"Co 3d": {"electrons_per_atom": 7.5, "centre_eV": -2.7, "lower_mark_eV": -5.0, "upper_mark_eV": -0.6}, "Rh 4d": {"electrons_per_atom": 8.2, "centre_eV": -2.74, "lower_mark_eV": -5.7, "upper_mark_eV": -0.5}, "Pt 5d": {"electrons_per_atom": 8.9, "centre_eV": -3.65, "lower_mark_eV": -6.1, "upper_mark_eV": -0.9}}, "states_at_the_fermi_level_per_eV_per_atom": 1.03, "mean_states_per_eV_per_atom_in_ranges_from_the_fermi_level": {"−1.5 to 0 eV": 1.28, "−0.3 to 0 eV": 1.23, "0 to 0.3 eV": 0.9, "0 to 1.5 eV": 0.77}, "shares_at_the_fermi_level_percent": {"Pt 5d": 49, "Rh 4d": 33, "Co 3d": 12, "the rest": 6}, "states_at_the_fermi_level_per_eV_per_atom_of_its_element": {"Co 3d": 0.97, "Rh 4d": 1.35, "Pt 5d": 0.81}}, "ground_state": {"method": "r²SCAN", "program": "our DFT code", "energy_above_hull_meV_per_atom": 23, "magnetic_order": "ferromagnetic"}, "notes_on_the_results": {"notes": ["Within 1.5 eV of the Fermi level the density of states, per eV and atom and averaged over about 0.1 eV, is highest (1.36) at −1.40 eV. Within 1.5 eV of the Fermi level it is lowest (0.35) at the upper end of that range."]}, "run_times": {"this_property": ["Our DFT code, r²SCAN single point with density of states (8 atoms, 9×9×9 k-mesh, 16×16×16 k-mesh for the density of states, spin-polarised): 92 s on 16 vCPUs (AMD EPYC)."]}}